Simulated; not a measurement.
{"material": "amorphous SiO₂/largely crystalline HfO₂ with an oxide layer of 75% Ca and 25% Mg", "family": "dipole layers between amorphous silica and largely crystalline hafnia", "design": {"dopant": "Ca", "codopant": "Mg", "share": 25}, "added_cations_1e14_per_cm2": {"Ca": 5.44, "Mg": 1.81}, "method": "Learned potentials made this structure. NEP89 quenched the two films, and PET-MAD relaxed them, and then, with every mass set to 25 u, melted the middle of the stack at 5000 K, held it at 3200 K for 4.5 ps, cooled it to 1400 K in 9 ps and then to 100 K, and relaxed it. r²SCAN at 500 eV (PAW, Γ point, dipole correction) then relaxed it for up to 12 steps, towards 0.12 eV/Å. Atoms tagged 0 stayed where the potentials put them, and those tagged 2 moved as one body. The undoped stacks' and crystalline oxides' values were calculated beforehand in the DFT code, with the same PAW files. A threshold shift is the vacuum step of a blank, which is the same stack with a layer of HfO₂, less this stack's.", "check_against_measurements": "This method missed its check: for six elements, differences between mean shifts were 0.32 V off, where 0.25 was allowed and predicting no change gives 0.44. That supports a large change's direction, and not its size. The other quantities are unchecked. No measured shift was compared for Ca.", "limits": "There is no silicon channel, gate metal or fixed charge, and the layer was put at the interface by hand. The potentials have no explicit long-range electrostatics. PET-MAD's energies favour large dipoles more than r²SCAN's do, so it probably exaggerates differences between layers. The slab's free faces can set its gap. The melt's height is fixed by an assumed volume for each oxide, which the added thickness mostly repeats.", "note": "This is one small glass. Its step scatters from glass to glass by 0.6 to 1.2 V, depending on the layer, so only the mean of many is a prediction. A state's shares are as the DFT code divides it among the atoms, and another division would give other shares.", "zero_of_the_shifts": "The blank only adds HfO₂ to HfO₂, which should shift nothing, yet its vacuum step lies 0.26 ± 0.05 V from that of the stack with no layer, for an unknown cause. So the zero of these shifts is unsure by about that much, and those from the blank were mostly more negative than the measured ones.", "threshold_shift_of_all_cells_V": {"mean": -0.756, "standard_error": 0.079, "cells": 127, "mean_from_the_stack_with_no_layer": -0.495}, "r2SCAN": {"vacuum_step_hafnia_less_silica_eV": -0.119, "slab_gap_eV": 4.251, "highest_filled_state_shares": {"Si": 0.0, "O": 0.96, "Hf": 0.04, "Mg": 0.0, "Ca": 0.0}, "lowest_empty_state_shares": {"Si": 0.2, "O": 0.71, "Hf": 0.02, "Mg": 0.01, "Ca": 0.06}, "threshold_shift_V": -1.963, "largest_force_left_eV_per_angstrom": 0.088, "dopants": {"Ca": {"effective_coordination_number": 4.91, "oxygen_bond_angstrom": 2.334, "share_of_its_oxygens_on_Si": 0.68, "share_of_its_oxygens_on_Hf": 0.41}, "Mg": {"effective_coordination_number": 4.45, "oxygen_bond_angstrom": 1.994, "share_of_its_oxygens_on_Si": 0.56, "share_of_its_oxygens_on_Hf": 0.67}}, "Si_O_Si_bridges": 41, "oxygens_on_one_Si": 14, "O_O_bonds": 0}, "structure_from_the_learned_potentials": {"cell_angstrom": [10.5, 10.5, 28.0], "elements": "Si Si Si O O Si O Si O O O O O Si O Si O Si O O O Si O O Si O O O O O Si Si Si O Si Si O Si O O O O Si O Si O O O O O Si Si O O O Si Si O O O Si O O Si O O O O O O O O Hf O O O Hf O O O O O O O O O O O Hf Hf O O O O Hf O Hf Hf Hf Hf Hf O O O O Hf O Hf O Hf Hf O O O O Hf O O Hf O Hf Hf Hf O O Hf Hf O Hf Hf O O O O Hf O O O O O O O O O O O O Mg Ca Ca O Ca Mg O Ca O O Ca O Ca", "tags": "1000001001111010101000100000111111001100000110100011111111101111011010001222122122122221111112211121212112121222112111222112211122122121112212211111111111111111", "positions_angstrom": [[9.898, 4.606, 16.402], [4.351, 6.326, 8.633], [2.448, 8.462, 7.784], [2.838, 4.144, 5.944], [7.627, 9.33, 5.086], [5.653, 1.527, 7.534], [5.304, 0.594, 8.808], [7.677, 0.293, 5.781], [6.146, 0.677, 6.214], [0.794, 4.56, 12.528], [8.297, 7.796, 12.293], [3.923, 6.527, 10.185], [3.132, 8.111, 12.344], [7.079, 5.138, 5.887], [7.84, 0.692, 11.727], [1.261, 4.443, 6.194], [2.467, 3.341, 9.832], [0.442, 7.311, 6.135], [4.66, 9.03, 10.478], [1.574, 8.473, 6.401], [0.241, 3.421, 5.393], [9.214, 2.897, 5.709], [8.874, 5.284, 11.747], [8.537, 1.519, 5.05], [8.112, 7.9, 5.717], [5.745, 7.101, 8.475], [7.882, 7.853, 7.338], [10.353, 6.924, 7.586], [10.381, 3.918, 10.071], [0.06, 0.435, 11.716], [0.475, 7.072, 9.1], [9.169, 1.255, 11.111], [8.662, 6.754, 11.149], [1.436, 5.911, 9.675], [7.291, 6.694, 8.327], [4.309, 4.074, 6.623], [4.772, 10.023, 13.613], [8.862, 8.232, 13.83], [3.362, 9.729, 8.132], [4.557, 2.524, 6.935], [8.149, 4.062, 5.325], [8.451, 0.153, 7.199], [8.473, 1.536, 8.067], [10.009, 7.4, 10.38], [4.142, 10.219, 9.486], [7.405, 5.312, 7.478], [1.409, 8.411, 9.069], [3.285, 7.091, 7.699], [7.002, 2.208, 8.137], [9.685, 7.836, 5.282], [4.412, 7.575, 11.36], [10.05, 4.158, 11.654], [7.75, 6.598, 9.841], [0.494, 4.638, 15.253], [9.357, 2.692, 11.926], [1.185, 0.984, 12.858], [3.16, 2.359, 10.942], [9.188, 1.257, 9.502], [0.526, 1.709, 14.096], [4.376, 4.826, 8.057], [3.399, 9.21, 13.637], [5.384, 6.785, 12.316], [4.515, 2.909, 11.558], [1.262, 4.316, 9.375], [0.984, 4.418, 7.814], [3.296, 0.804, 10.367], [2.062, 10.156, 13.214], [9.368, 2.627, 7.307], [7.996, 7.56, 15.045], [7.318, 6.586, 5.152], [1.026, 5.926, 5.556], [5.529, 4.662, 5.697], [1.135, 9.888, 18.738], [3.716, 6.419, 21.127], [6.203, 1.173, 22.886], [3.716, 9.919, 21.129], [6.191, 2.806, 18.874], [6.245, 6.42, 20.93], [0.998, 6.415, 20.951], [7.772, 6.334, 17.672], [6.202, 4.671, 22.884], [3.403, 1.165, 22.947], [4.934, 1.13, 19.245], [8.642, 8.167, 22.95], [0.957, 4.666, 22.907], [6.203, 8.176, 22.88], [8.972, 2.912, 21.135], [2.437, 4.591, 18.57], [6.291, 9.838, 18.778], [3.624, 8.228, 17.094], [2.229, 8.052, 18.643], [2.765, 6.327, 16.75], [6.512, 2.696, 13.904], [6.244, 9.926, 20.926], [2.254, 6.416, 22.53], [3.159, 8.374, 14.999], [1.23, 6.205, 18.727], [6.852, 3.193, 15.811], [10.09, 1.164, 21.43], [8.851, 1.136, 17.66], [7.495, 9.917, 22.514], [7.51, 8.209, 19.264], [0.999, 9.917, 20.949], [2.545, 2.696, 16.908], [2.257, 1.189, 19.043], [2.254, 2.915, 22.53], [10.306, 6.103, 17.185], [10.087, 4.664, 21.432], [7.445, 1.021, 19.057], [7.495, 6.417, 22.517], [2.254, 9.916, 22.531], [8.972, 9.915, 21.133], [10.282, 8.057, 19.26], [7.884, 1.403, 15.886], [6.247, 2.915, 20.927], [1.122, 2.983, 18.738], [10.133, 9.904, 17.419], [7.704, 3.14, 17.771], [7.495, 2.914, 22.516], [3.402, 8.166, 22.946], [4.834, 4.669, 21.411], [3.617, 4.442, 16.513], [6.18, 6.622, 18.796], [1.0, 2.911, 20.948], [3.718, 2.918, 21.131], [8.9, 8.041, 17.798], [3.63, 1.115, 17.589], [5.137, 2.655, 17.049], [4.833, 8.17, 21.408], [4.835, 1.169, 21.41], [5.007, 10.015, 17.109], [0.958, 8.168, 22.907], [8.641, 4.664, 22.948], [7.705, 9.666, 17.283], [10.088, 8.167, 21.432], [5.395, 4.708, 19.154], [10.267, 1.269, 19.227], [2.467, 10.027, 17.137], [0.959, 1.168, 22.907], [8.645, 1.163, 22.949], [10.199, 3.162, 17.226], [8.972, 6.416, 21.138], [3.401, 4.668, 22.945], [4.909, 8.239, 19.256], [10.45, 7.86, 13.735], [0.011, 4.652, 19.405], [2.126, 2.131, 12.197], [6.962, 6.198, 15.89], [8.759, 1.44, 13.889], [0.841, 8.655, 11.836], [8.396, 4.572, 15.698], [5.788, 1.176, 12.348], [1.441, 3.499, 14.045], [5.56, 4.819, 15.634], [6.614, 9.624, 15.308], [8.515, 9.783, 14.022], [3.129, 4.405, 14.602], [1.544, 6.502, 14.709], [5.425, 7.236, 16.953], [5.05, 4.579, 13.222]]}, "structure_after_r2SCAN": {"cell_angstrom": [10.5, 10.5, 28.0], "elements": "Si Si Si O O Si O Si O O O O O Si O Si O Si O O O Si O O Si O O O O O Si Si Si O Si Si O Si O O O O Si O Si O O O O O Si Si O O O Si Si O O O Si O O Si O O O O O O O O Hf O O O Hf O O O O O O O O O O O Hf Hf O O O O Hf O Hf Hf Hf Hf Hf O O O O Hf O Hf O Hf Hf O O O O Hf O O Hf O Hf Hf Hf O O Hf Hf O Hf Hf O O O O Hf O O O O O O O O O O O O Mg Ca Ca O Ca Mg O Ca O O Ca O Ca", "tags": "1000001001111010101000100000111111001100000110100011111111101111011010001222122122122221111112211121212112121222112111222112211122122121112212211111111111111111", "positions_angstrom": [[9.48, 4.67, 16.066], [4.351, 6.326, 8.633], [2.448, 8.462, 7.784], [2.838, 4.144, 5.944], [7.627, 9.33, 5.086], [5.653, 1.527, 7.534], [5.278, 0.621, 8.817], [7.677, 0.293, 5.781], [6.146, 0.677, 6.214], [0.805, 4.497, 12.278], [8.116, 7.811, 12.265], [3.914, 6.523, 10.18], [2.966, 8.199, 12.176], [7.079, 5.138, 5.887], [7.658, 0.798, 11.609], [1.261, 4.443, 6.194], [2.184, 3.216, 9.801], [0.442, 7.311, 6.135], [4.655, 9.04, 10.442], [1.574, 8.473, 6.401], [0.241, 3.421, 5.393], [9.214, 2.897, 5.709], [8.815, 5.334, 11.837], [8.537, 1.519, 5.05], [8.112, 7.9, 5.717], [5.745, 7.101, 8.475], [7.882, 7.853, 7.338], [10.353, 6.924, 7.586], [10.117, 4.07, 9.94], [-0.118, 0.435, 11.71], [0.447, 7.072, 9.112], [9.046, 1.282, 11.072], [8.587, 6.768, 11.166], [1.393, 5.903, 9.692], [7.291, 6.694, 8.327], [4.309, 4.074, 6.623], [4.531, 10.098, 13.464], [8.675, 8.33, 13.789], [3.362, 9.729, 8.132], [4.557, 2.524, 6.935], [8.149, 4.062, 5.325], [8.451, 0.153, 7.199], [8.473, 1.536, 8.067], [9.941, 7.399, 10.367], [4.114, 10.234, 9.483], [7.405, 5.312, 7.478], [1.398, 8.401, 9.068], [3.285, 7.091, 7.699], [7.002, 2.208, 8.137], [9.685, 7.836, 5.282], [4.314, 7.631, 11.336], [9.937, 4.19, 11.569], [7.722, 6.544, 9.839], [-0.011, 4.704, 14.837], [9.259, 2.725, 11.85], [0.99, 0.978, 12.861], [2.969, 2.334, 10.915], [9.199, 1.244, 9.476], [0.307, 1.728, 14.062], [4.376, 4.826, 8.057], [3.197, 9.228, 13.524], [5.221, 6.892, 12.385], [4.3, 2.996, 11.442], [1.101, 4.325, 9.385], [0.984, 4.418, 7.814], [3.232, 0.784, 10.359], [1.829, 10.139, 13.21], [9.368, 2.627, 7.307], [7.883, 7.666, 15.087], [7.318, 6.586, 5.152], [1.026, 5.926, 5.556], [5.529, 4.662, 5.697], [0.626, 9.895, 18.441], [3.117, 6.443, 20.82], [5.604, 1.197, 22.579], [3.117, 9.942, 20.821], [5.695, 2.812, 18.582], [5.646, 6.443, 20.622], [0.399, 6.439, 20.643], [7.365, 6.278, 17.465], [5.603, 4.694, 22.576], [2.804, 1.189, 22.639], [4.375, 1.175, 18.953], [8.044, 8.191, 22.642], [0.358, 4.69, 22.599], [5.604, 8.199, 22.572], [8.373, 2.936, 20.827], [1.91, 4.586, 18.354], [5.774, 9.859, 18.51], [3.235, 8.274, 16.963], [1.708, 8.097, 18.43], [2.433, 6.368, 16.656], [6.186, 2.848, 13.656], [5.646, 9.95, 20.618], [1.656, 6.44, 22.222], [2.951, 8.336, 14.828], [0.732, 6.239, 18.486], [6.435, 3.258, 15.578], [9.491, 1.188, 21.122], [8.308, 1.11, 17.424], [6.897, 9.941, 22.207], [6.985, 8.229, 18.952], [0.4, 9.941, 20.641], [2.112, 2.764, 16.586], [1.7, 1.222, 18.709], [1.655, 2.938, 22.222], [9.938, 6.13, 16.848], [9.488, 4.688, 21.125], [6.893, 1.045, 18.82], [6.896, 6.441, 22.209], [1.655, 9.94, 22.223], [8.373, 9.939, 20.825], [9.748, 8.073, 18.944], [7.375, 1.406, 15.625], [5.648, 2.939, 20.619], [0.568, 3.022, 18.457], [9.668, 9.931, 17.098], [7.262, 3.134, 17.529], [6.896, 2.937, 22.208], [2.804, 8.19, 22.638], [4.235, 4.692, 21.103], [3.274, 4.475, 16.43], [5.732, 6.634, 18.487], [0.401, 2.934, 20.64], [3.119, 2.941, 20.823], [8.401, 8.061, 17.462], [3.112, 1.148, 17.288], [4.694, 2.659, 16.758], [4.234, 8.194, 21.101], [4.236, 1.192, 21.102], [4.55, 10.092, 16.836], [0.36, 8.192, 22.599], [8.042, 4.687, 22.64], [7.246, 9.748, 17.074], [9.489, 8.19, 21.124], [4.833, 4.728, 18.734], [9.702, 1.312, 18.936], [2.013, 10.009, 16.867], [0.36, 1.192, 22.599], [8.046, 1.187, 22.641], [9.776, 3.237, 16.87], [8.374, 6.44, 20.83], [2.803, 4.692, 22.637], [4.356, 8.244, 18.922], [10.256, 7.973, 13.654], [-0.549, 4.689, 19.094], [1.998, 2.055, 12.198], [6.611, 6.265, 15.642], [8.537, 1.522, 13.815], [0.701, 8.711, 11.77], [7.961, 4.634, 15.422], [5.586, 1.274, 12.198], [1.203, 3.525, 13.977], [5.19, 4.892, 15.484], [6.23, 9.716, 15.107], [8.24, 9.857, 13.897], [2.781, 4.555, 14.515], [1.251, 6.516, 14.644], [5.128, 7.385, 16.661], [4.676, 4.67, 13.104]]}, "run_times": ["melt and quench of 2 cells with the learned potential PET-MAD, 64 runs (160 atoms): 1,933 to 5,438 s each on 4 vCPUs (AMD EPYC, Intel Xeon).", "r²SCAN relaxation, 127 runs (160 atoms): 93 to 488 s each on 16 vCPUs (AMD EPYC, Intel Xeon).", "HSE06 single point, 4 runs (160 atoms): 426 to 916 s each on 16 vCPUs (AMD EPYC, Intel Xeon)."]}